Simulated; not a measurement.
{"formula": "Ca2YCu9", "space_group": "R-3m", "property": "optical response and colour of a metal", "method": {"name": "r²SCAN", "program": "dft", "known_error": "In our tests on 21 metals, its reflectance near 633 nm missed the measured one by 4 percentage points in the median, but by 19 to 28 in copper, TiN and AuAl₂, and in an earlier test by 38 in VN."}, "notes": ["The spectrum is that of independent particles, without local fields or spin–orbit coupling. The free electrons' damping isn't calculated, but taken as 0.1 eV. The transitions between bands are smeared by 0.1 eV, and their lifetimes, which would smooth peaks and dips, are left out.", "A reflectance is a flat surface's at normal incidence, and the colour is that of its mirror reflection in daylight. They and ε are means over polarisations. The film is free-standing and has that mean ε, and the sunlight is AM1.5G. The sphere is far smaller than the wavelength, and a value for a range is a mean over photon energy.", "r²SCAN puts the filled d bands of Cu too high, so any transitions from them begin too low, in a true metal by some tenths of an eV.", "The lowest plasmon is taken as the first energy at which ε₁ rises through zero with an ε₂ under 2, or under 5 if that zero is sharp. The strongest peak of energy loss can lie far higher. Over 8 eV ε₁ often grazes zero, so the plasmon can be many eV wide, and another zero could have counted. Its energy hasn't been tested against measurement."], "structure": {"cell": {"a": 5.093, "c": 25.12}, "sites": [["Ca", "6c", 0, 0, 0.1419], ["Y", "3a", 0, 0, 0], ["Cu", "3b", 0, 0, 0.5], ["Cu", "6c", 0, 0, 0.3317], ["Cu", "18h", 0.1647, 0.8353, 0.4136]], "relaxed_in": "r²SCAN", "starting_structure": "a calculated one from the Alexandria database"}, "values": {"unscreened_plasma_energy_of_free_electrons_eV": 4.18, "least_unscreened_plasma_energy_over_polarisations_eV": 4.0, "polarisation_of_plasmon_and_onset": "along c", "lowest_plasmon_eV": 9.43, "interband_onset_eV": null, "reflectance_percent": {"450 nm": 53, "550 nm": 62, "633 nm": 65, "650 nm": 67}, "permittivity_at_633_nm": {"ε1": -8.6, "ε2": 10}, "interband_ε2": {"0.5 eV": 132, "0.75 eV": 73, "1 eV": 40, "1.25 eV": 21, "1.5 eV": 13, "2 eV": 10, "3 eV": 7.2, "5 eV": 5.6}, "plasmonic_quality_−ε1/ε2_at_633_nm": 0.83, "colour_CIELAB": {"L*": 83, "a*": 0, "b*": 8, "C*": 8}, "sunlight_absorbed_by_an_opaque_piece_percent": 28, "daylight_through_a_10_nm_film_percent": 38, "width_of_hyperbolic_range_eV": 0.0, "absorption_of_a_small_sphere_in_water_um2_per_um3": {"400 to 700 nm": 28, "700 to 1350 nm": 3.5}, "mean_interband_ε2_from_800_to_2500_nm": 49}, "ground_state": {"method": "r²SCAN", "program": "dft", "energy_above_hull_meV_per_atom": 19, "magnetic_order": "none"}, "notes_on_the_results": {"notes": ["The free electrons' plasma energy is 4.18 eV (4.0 across c and 4.5 along c). The plasmon is given for light polarised along c, where the crystal conducts best. That polarisation's ε₁ first rises through zero at 4.10 eV, but with an ε₂ of 5.0 that is too damped to count as a plasmon. The lowest zero that is sharp, or has little loss, is the plasmon at 9.43 eV.", "Up to 8 eV, the mean ε₂ of the transitions between bands has a local peak of 6.8 at 4.6 eV. For light polarised along c, the ε₂ of the transitions between bands is already over 1 at 0.3 eV, the lowest energy that is looked at, so no onset is given. A clear window, in which it stays under 1 just above the plasmon, is looked for only where the plasmon lies under 5 eV.", "At 633 nm, depending on the polarisation, it reflects 62% across c and 70% along c, a contrast of 8 points.", "Between 0.5 and 5 eV, a small sphere of it in water absorbs with its most prominent peak at 3.72 eV, where its cross-section for each volume is 70 μm² per μm³ and ε is −1.6 + 4.4i for the polarisation that absorbs most. By 5 eV that cross-section has risen further, to 86. The sphere's plasmon needs ε₁ near −3.5 and a small ε₂.", "From 4.11 eV to 4.30 eV, ε₁ is negative for one polarisation and positive for another, and that is the widest of several such stretches. But to count as hyperbolic it has to be larger in size than ε₂ in both, and no such range is 0.05 eV wide. Within that stretch it comes nearest at 4.20 eV, where ε is −0.38 + 5.5i across c and 0.15 + 5.4i along c."]}, "run_times": {"this_property": ["r²SCAN single point with independent-particle optics (12 atoms, 392 k-points, 174 bands, k·p interpolation between the k-points): 3.5 min on 4 vCPUs (Intel Xeon)."]}}